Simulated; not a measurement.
{"formula": "Cu2AuPSe4", "space_group": "I-42m", "property": "spin–orbit splittings at the band edges", "method": {"name": "r²SCAN with spin–orbit coupling", "program": "dft", "known_error": "In our tests on 11 semiconductors with no atom heavier than tellurium, r²SCAN's split-off energies were typically 5% under the measured ones (in Carrier and Wei, arXiv:cond-mat/0403409), while its gaps are usually too narrow, and its spin splittings have had only one test against measurement (Sakano et al., arXiv:1205.3005)."}, "notes": ["The bands, and so the gap, were made self-consistent with spin–orbit coupling, with no atom moved.", "Coordinates of k are in the reciprocal axes of the conventional cell.", "The remaining notes are on the crystal's structure and ground state.", "The ground state's two gaps alone don't show whether spin–orbit coupling has inverted the bands.", "r²SCAN puts Cu's and Ag's filled d levels too high, so such a compound's gap is typically 0.6 to 1.1 eV too narrow, and can close."], "caution": "Some of these results are doubtful; see the notes after them.", "values": {"r²SCAN_gap_without_the_coupling_eV": 0.08, "r²SCAN_gap_with_the_coupling_eV": 0.06, "valence_top_at": "near k = (0.01, 0, 0)", "conduction_bottom_at": "near k = (0.01, 0, 0)", "valence_spin_splitting_meV": 10, "valence_spin_splitting_coefficient_α_eV_Å": 0.29, "conduction_spin_splitting_meV": 20, "conduction_spin_splitting_coefficient_α_eV_Å": 1.4}, "structure": {"cell": {"a": 5.71, "c": 10.594}, "sites": [["Cu", "4d", 0, 0.5, 0.25], ["Au", "2a", 0, 0, 0], ["P", "2b", 0, 0, 0.5], ["Se", "8i", 0.2255, 0.2255, 0.3706]], "relaxed_in": "r²SCAN", "starting_structure": "a calculated one from the Alexandria database"}, "ground_state": {"method": "r²SCAN", "program": "dft", "energy_above_hull_meV_per_atom": 58, "magnetic_order": "none"}, "notes_on_the_results": {"notes": ["r²SCAN's gap with the coupling, 0.06 eV, is well under HSE06's with spin–orbit coupling, 0.70, which can make the spin splittings many times too large.", "Without the coupling, the valence edge at Γ has three levels within 166 meV. With it, the second pair of levels there lies 160 meV lower than the first, and the third 222 meV lower. The closest fit to one threefold level has a split-off energy of 112 meV, with the reverse of the coupling's sign in p orbitals. That doesn't count as a value, since unrelated levels can fit an energy so far under their spread by chance.", "Without the coupling, the conduction edge isn't a threefold level that lies clear of the other bands, so it gets no split-off energy.", "Spins at the valence edge: the band's two branches lie 9.7 meV apart. The edge lies 0.015 Å⁻¹ from Γ, where time reversal makes them meet, and 2.0 meV higher than the band there. Near Γ they part by 2αk, with a linear coefficient α of 0.29 eV Å across [0 0 1] and next to nothing along it. The spins turn the opposite way to k as k goes round the point, in Dresselhaus's pattern. Their component along any one axis makes up at most 50% of their squared length, with each direction of k weighted by its splitting squared. Rashba's pattern makes up 0% of the spins' squared length, with the same weights.", "Spins at the conduction edge: the band's two branches lie 20 meV apart. The edge lies 0.008 Å⁻¹ from Γ, where time reversal makes them meet, and 5.5 meV lower than the band there. Near Γ they part by 2αk, with a linear coefficient α of 1.37 eV Å across [0 0 1] and next to nothing along it. The spins turn the opposite way to k as k goes round the point, in Dresselhaus's pattern. Their component along any one axis makes up at most 50% of their squared length, with each direction of k weighted by its splitting squared. Rashba's pattern makes up 0% of the spins' squared length, with the same weights."]}, "run_times": {"this_property": ["r²SCAN+SOC single point with band energies (8 atoms, 144 k-points, with a search for the band edges over many further k-points): 27 s on 16 vCPUs (AMD EPYC)."]}}